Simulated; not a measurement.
{"defect": "a dangling bond on O, backed by two Hf", "passivant": "F in place of the O", "place": "1.5 Å into the amorphous HfO₂ from interface 1, monolayer WSe₂ under amorphous HfO₂", "stack": "amorphous HfO₂ on monolayer WSe₂", "series": ["one dangling bond's passivants (at H204, a dangling bond on O, backed by two Hf) in a stack of amorphous HfO₂ on monolayer WSe₂, by the passivant", "F in place of the O on the dangling bonds in a stack of amorphous HfO₂ on monolayer WSe₂"], "model": "The clean cell has 210 atoms and is 13.2 × 11.4 Å in the plane. It repeats 6 Å of monolayer WSe₂ and 14 Å of amorphous HfO₂, with no vacuum. The periodic stack alternates unstrained monolayer WSe₂ with amorphous HfO₂, whose outermost O atoms are 12 Å apart, across van der Waals gaps. Two Se atoms have weak bonds, of 3.2 and 3.3 Å, to exposed Hf. The oxide's faces have 2.7 hydroxyl groups per nm². The oxide was melted and quenched alone, between flat walls, on the learned potential NEP89, and then annealed on the learned potential PET-MAD, while a restraint kept the film from polarising along the normal. This one was chosen from 8 that r²SCAN+rVV10 relaxed, by their energies, gaps, built-in fields and odd coordinations. r²SCAN+rVV10 aged it by keeping whichever of 126 local disturbances lowered it, and relaxed its atoms and its period. It is one model of many possible local structures.", "method": "Plane-wave PAW DFT in our DFT code, with waves that fade out about a cutoff of 510 eV and end at 561, the one k-point (¼, ¼, ¼) and 0.01 eV of Gaussian smearing. The meta-GGA r²SCAN and the screened hybrid HSE06 each relaxed all the atoms, at a fixed lattice. In this stack r²SCAN has rVV10 and HSE06 has D3(BJ), and the others have no dispersion. In the model that corrects for periodic images, the sheet has its bulk crystal's permittivities over one layer's spacing, and a further 0.6 Å of vacuum, with smoothed edges, parts it from the insulator on each side. That width was fitted to the far atoms' potentials in 58 charged states of such stacks with glasses, and in five with h-BN. The learned potential PET-MAD, which knows no charge, relaxed 10 starts of the bare defect and 12 with the passivant, and proposed their forms. Rough neutral single points, and then the relaxed states' orbitals, suggested which charges could be stable with the Fermi level between about -1.6 and 3.2 eV on HSE06's scale below. No charge past ±4 was tried, nor past ±2 in a cell that differs from the clean one only by an O atom or an added H. r²SCAN relaxed the likeliest forms, and any that were built by rule, with the charge 0 or −1 when bare and 0 with the passivant. For the bare neutral, HSE06 also had three starts with the O pushed 0.45 Å aside. HSE06 relaxed the lowest of them, and further starts. Each charge's lowest state was then solved again with a free spin and a search for lower electronic states. A charge counts only if it stays at the defect, and its periodic images are removed by this study's own solution of Komsa and Pasquarello's model for layered dielectrics. The single points are only of the charges that HSE06 holds. So small a cell can't show a shallow level. A layer's band edges are calculated apart, in the same functional on a k-mesh, and lined up by the potential at its inner atoms. They are the bulk material's, and lack a thin layer's confinement, though a monolayer's are those of the lone sheet. A crystal's have r²SCAN's shift from spin–orbit coupling, which nothing else has, and a glass's lie in the tails of its bands. No energy has vibrations or temperature.", "known_errors": "Against 10 measured activation energies of H₂'s reaction with dangling bonds and of the H's loss, with zero-point terms, HSE06 was 0.35 eV off on average (16% of their size). That missed our marks, but beat predicting no change between like cases. The others' mean misses were: HISS 0.36 eV (17%), r²SCAN 0.39 eV (18%). At the Si and Ge of a channel, its barriers counted from H₂ in the gas were on average 0.33 eV too low (21%), and its energies to free an H atom 0.48 eV too high (18%). Some of the measured barriers count from H₂ dissolved in the oxide, which could move that first error by 0.1 eV (6%) either way. Those are all in Si, SiGe, SiC or SiO₂, and no other material's, passivant's or step's energy was checked. r²SCAN's anharmonic X–H stretches were on average 2.6% from 12 measured ones, some of them on free surfaces. That failed our check, as it did no better between like cases than predicting no change. Against 10 measured levels of dangling bonds at Si and SiC under SiO₂, HSE06 was 0.58 eV off on average (28% of the gap). That failed our check, as it did no better between like cases than predicting no change. On Si its +1/0 levels were on average 0.31 eV too low (28%), and its 0/−1 levels 0.13 eV too high (12%). On SiC those of a C adatom over a second-layer C, which may not be the measured centre, were 2.01 eV too high (62%). Against 46 measured levels of main-group defects in bulk crystals, placed in the middle of such stacks' channels, HSE06 gave a value for 43, and was 0.13 eV off on average (7% of the gap). That missed our marks, but beat predicting no change between like cases. Against 24 measured levels of transition metals placed likewise, HSE06 was 0.18 eV off on average (13% of the gap). That passed our check. Against 9 measured levels in insulators, which are less surely assigned, HSE06 gave a value for 7, and was 0.54 eV off on average (8% of the insulator's calculated gap), mostly too low. That missed our marks, but beat predicting no change between like cases. Against 36 measured valence offsets at insulators, HSE06 was 0.73 eV off on average (36% of their size), mostly too low. That missed our marks, but beat predicting no change between like cases. HSE06's isotropic hyperfine couplings were a median of 22% from 9 measured ones. That missed our marks, but beat predicting no change between like cases. A 4×4 k-mesh moved r²SCAN's formation energies of seven defects by up to 0.03 eV (about 1%) in a stack on Si that is 12 Å wide, and a Si vacancy's by 0.18 eV (about 5%) in one of 11 Å. The search for forms had one round unless the method says two, and it can miss a lower one, above all in a glass. After one round, a harder search put some charge over 0.1 eV lower in r²SCAN in 18 of 70 random defects, by 0.55 eV on average (19% of those formation energies) and up to 1.3. After two, a third round did so in 8 of 50 others, by 0.47 eV on average (23% of those formation energies) and up to 1.0. A state with fewer than two unpaired electrons had our DFT code's light search for lower electronic states, and its standard one lowered none of 180 such states. In 139 defects, VASP's r²SCAN levels on the same structures differed by 0.02 eV on average (0.8% of the first layer's HSE06 gap). In 73 cases drawn at random, a wider search from another seed found a passivated form over 0.1 eV lower in r²SCAN for 21, by up to 3.44 eV (74% of its binding energy). In 69 cases, VASP's r²SCAN binding energy on the same structures differed by 0.03 eV on average (0.5%).", "notes": ["Bare: None of the other charges that were tried gave HSE06 a deep level in that range. This cell can't show a shallow level.", "Bare: The defect may have further levels in its own layer's wider gap, since a charge whose orbital lies in the bands of monolayer WSe₂ can't be kept on it here.", "With the passivant: No other charge was run, as no form had an orbital at the defect that could take one in that range. This cell can't show a shallow level.", "With the passivant: The defect may have further levels in its own layer's wider gap, since a charge whose orbital lies in the bands of monolayer WSe₂ can't be kept on it here."], "conventions": "Edges, levels and orbitals count from each functional's own valence edge of monolayer WSe₂, where that layer comes nearest to the bare defect. A built-in field makes that edge vary with depth, which moves any energy that changes the charge. A binding energy is what it takes to remove the passivant, and a reaction energy is negative where passivation gives energy off. An energy at an edge or at mid-gap has the Fermi level there in monolayer WSe₂, and each defect in its lowest held charge. Atoms keep their numbers in the clean stack, added ones follow those, and z runs across the layers. Each near atom is at its periodic image nearest the defect, so a bond may cross the cell's edge. An IAO charge is an atom's charge in our DFT code's intrinsic atomic orbitals.", "band_edges_eV": {"HSE06": {"monolayer WSe₂": {"valence": 0.0, "conduction": 1.75}, "amorphous HfO₂": {"valence": -2.36, "conduction": 3.2}}, "HISS": {"monolayer WSe₂": {"valence": 0.0, "conduction": 1.82}, "amorphous HfO₂": {"valence": -2.89, "conduction": 3.46}}, "TASK": {"monolayer WSe₂": {"valence": 0.0, "conduction": 1.49}, "amorphous HfO₂": {"valence": -1.87, "conduction": 3.45}}, "r²SCAN": {"monolayer WSe₂": {"valence": 0.0, "conduction": 1.41}, "amorphous HfO₂": {"valence": -1.81, "conduction": 2.61}}}, "reaction_energy_at_mid-gap_eV": {"exchanging atoms with F₂ molecules and O₂ molecules": {"HSE06": -1.41, "HISS": -1.59, "r²SCAN": -1.31}}, "effect on the gap of monolayer WSe₂": {"bare, it has the charge −1 across the gap, as a fixed charge or an ionised acceptor; with the passivant, it is neutral across the gap": ["HSE06", "HISS", "r²SCAN"]}, "lowest_held_charges_as_the_Fermi_level_rises_through_that_gap": {"bare": {"HSE06": ["−1"], "HISS": ["−1"], "TASK": ["−1"], "r²SCAN": ["−1"]}, "passivated": {"HSE06": ["0"], "HISS": ["0"], "r²SCAN": ["0"]}}, "charge_transition_levels_eV": {"bare": "No deep level was found.", "passivated": "No deep level was found."}, "agreement_of_the_functionals": {"all_give_the_reaction_with_the_elements_one_sign": true, "all_give_one_effect_on_the_gap": true}, "bare_at_mid-gap_in_HSE06": [{"charge": "−1", "net_spin_moment_mu_B": 0, "atoms": [{"atom": "O188", "bonds_angstrom": {"Hf64": 1.929, "Hf63": 1.985}, "bond_angles_degrees": [109.4], "iao_charge": -0.73, "iao_charge_in_the_clean_stack": -0.75}, {"atom": "Hf80", "bonds_angstrom": {"O156": 1.986, "O167": 2.017, "O175": 2.047, "O143": 2.085, "O134": 2.214, "O163": 2.308}, "iao_charge": 1.54, "iao_charge_in_the_clean_stack": 1.56}, {"atom": "O194", "bonds_angstrom": {"Hf52": 2.016, "Hf86": 2.091, "Hf63": 2.233, "Hf64": 2.739}, "bond_angles_degrees": [79.3, 82.7, 98.3, 106.0, 109.8, 143.7], "iao_charge": -0.78, "iao_charge_in_the_clean_stack": -0.79}], "new_bonds_angstrom": {"Hf64–O194": 2.74}, "broken_bonds_angstrom": {"Hf80–O194": 2.97}, "largest_move_of_a_host_atom_angstrom": {"within 5 Å": 0.41, "beyond": 0.14}, "included_correction_for_periodic_images_eV": 0.06}], "passivated_in_HSE06": [{"charge": "0", "net_spin_moment_mu_B": 0, "atoms": [{"atom": "F211", "bonds_angstrom": {"Hf64": 2.076, "Hf63": 2.131}, "bond_angles_degrees": [104.7], "iao_charge": -0.48}, {"atom": "Hf80", "bonds_angstrom": {"O156": 1.986, "O167": 1.987, "O175": 2.043, "O143": 2.106, "O134": 2.204, "O163": 2.272}, "iao_charge": 1.54, "iao_charge_in_the_clean_stack": 1.56}, {"atom": "O194", "bonds_angstrom": {"Hf52": 2.053, "Hf86": 2.104, "Hf63": 2.228, "Hf64": 2.458}, "bond_angles_degrees": [87.4, 90.5, 106.2, 107.8, 108.1, 141.3], "iao_charge": -0.78, "iao_charge_in_the_clean_stack": -0.79}], "new_bonds_angstrom": {"Hf63–F211": 2.13, "Hf64–O194": 2.46, "Hf64–F211": 2.08}, "broken_bonds_angstrom": {"Hf80–O194": 3.27}, "largest_move_of_a_host_atom_angstrom": {"within 5 Å": 0.56, "beyond": 0.31}, "included_correction_for_periodic_images_eV": 0.0, "near_atoms_angstrom": {"F211": [0.0, 0.0, 0.0], "Hf64": [0.5, 1.23, 1.6], "Hf63": [-1.15, -1.57, 0.87], "H203": [2.18, 0.74, -0.54], "O159": [2.11, 1.41, 0.14], "O101": [0.39, -0.94, 2.36], "O165": [-2.61, -0.18, -0.15], "O194": [-1.65, 0.18, 2.16], "O150": [-0.67, -2.78, -0.61], "O162": [-1.13, 2.43, 1.29], "Se24": [-0.76, 0.15, -3.02], "H206": [-3.27, -0.52, -0.76], "Hf86": [-3.13, 1.31, 1.19], "O136": [-0.37, -3.41, 1.8], "Se36": [2.53, 0.14, -3.04], "O109": [2.64, 0.77, 2.86], "O193": [1.88, 2.91, 1.96], "O143": [-2.97, -2.4, 1.33], "Hf52": [-0.88, -0.19, 4.03], "O175": [-4.18, -0.03, 2.74], "O156": [-2.37, -1.51, 4.41], "Hf80": [-3.86, -2.0, 3.2], "O163": [-2.99, -4.09, 3.24], "O134": [-5.36, -3.37, 2.35], "O167": [-5.36, -2.06, 4.5]}}], "run_times": ["r²SCAN relaxation in our DFT code, 7 runs (209 to 210 atoms): 117 to 2,339 s each on 16 vCPUs (AMD EPYC, Intel Xeon, Intel Xeon 6975P-C).", "search of the defect's forms with the learned potential PET-MAD, 2 runs (209 atoms): 134 to 161 s each on 16 vCPUs (AMD EPYC, Intel Xeon).", "r²SCAN single point with a search for lower states in our DFT code, 2 runs (209 to 210 atoms): 329 to 390 s each on 32 vCPUs (AMD EPYC).", "r²SCAN rough single points on the proposed forms in our DFT code, 2 runs (209 atoms): 124 to 399 s each on 16 vCPUs (AMD EPYC, AMD EPYC 9755).", "HSE06 relaxation in our DFT code, 4 runs (209 to 210 atoms): 37 to 115 s each on one H200.", "HSE06 single point with a search for lower states in our DFT code, 2 runs (209 to 210 atoms): 63 to 66 s each on one H200.", "HSE06 relaxation in our DFT code, 4 runs (209 atoms): 33 to 173 s each on one H100.", "HISS single point with a search for lower states in our DFT code, 2 runs (209 to 210 atoms): 107 to 122 s each on one H200.", "TASK single point with a search for lower states in our DFT code, 2 runs (209 to 210 atoms): 364 to 628 s each on 32 vCPUs (AMD EPYC, Intel Xeon).", "r²SCAN single point with a search for lower states in our DFT code (209 atoms): 38 s on one H100.", "HSE06 single point with a search for lower states in our DFT code (209 atoms): 68 s on one H100.", "HISS single point with a search for lower states in our DFT code (209 atoms): 2,089 s on 32 vCPUs (AMD EPYC)."]}